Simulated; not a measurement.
{"formula": "Y3SnTe2", "space_group": "Immm", "property": "plasma frequency and Fermi velocity", "method": {"name": "r²SCAN+rVV10", "program": "The DFT code and BoltzTraP2 26.3.1", "known_error": "In our tests on 28 metals, its plasma frequencies missed the measured ones by 13% in the median and were mostly too high, most of all in the magnets Fe and FeSn, at 1.7 and 2.6 times the measured."}, "notes": ["BoltzTraP2 interpolated the bands from 1331 irreducible k-points. The sums over the Fermi surface are at 300 K, without spin–orbit coupling. The plasma frequency is Drude's, unscreened. All electrons are taken to have one mean free path λ, which isn't calculated. Correlations that make electrons heavier are left out."], "values": {"plasma_frequency_eV": 3.74, "rms_fermi_velocity_1e5_m_per_s": 7.22, "resistivity_times_mean_free_path_1e-16_ohm_m2": 25.6, "lowest_plasma_frequency_eV": 3.55, "highest_plasma_frequency_eV": 3.96, "resistivity_times_mean_free_path_along_best_axis_1e-16_ohm_m2": 23.5, "resistivity_times_mean_free_path_along_worst_axis_1e-16_ohm_m2": 28.4}, "structure": {"cell": {"a": 4.378, "b": 6.153, "c": 13.121}, "sites": [["Y", "2a", 0, 0, 0], ["Y", "4i", 0, 0, 0.342], ["Sn", "2d", 0.5, 0, 0.5], ["Te", "4j", 0.5, 0, 0.1693]], "relaxed_in": "r²SCAN+rVV10", "starting_structure": "a calculated one from the Alexandria database"}, "ground_state": {"method": "r²SCAN+rVV10", "program": "dft", "energy_above_hull_meV_per_atom": 0, "magnetic_order": "none"}, "notes_on_the_results": {"notes": ["The plasma frequency is 3.96 eV along b, 3.72 along c and 3.55 along a, with a root mean square of 3.74. On their own k-mesh, these sums have 0.30 states per eV and atom at the Fermi level.", "The resistivity times λ is 23.5 × 10⁻¹⁶ Ω m² along b, 25.4 along c and 28.4 along a, with a harmonic mean of 25.6."]}, "run_times": {"this_property": ["r²SCAN+rVV10 single point with band energies (6 atoms, 243 k-points, bands at 77 k-points): 18 s on 4 vCPUs (AMD EPYC).", "r²SCAN+rVV10 single point with band energies, 6 runs (6 atoms, 243 k-points): from 6 s (bands at 192 k-points) to 26 s (bands at 1,331 k-points) on 16 vCPUs (AMD EPYC), summing to 68 s.", "BoltzTraP2, band interpolation and Boltzmann transport, 4 runs (6 atoms, 4 bands): from 6 s (484 irreducible k-points) to 15 s (1,331 irreducible k-points) on 4 vCPUs (AMD EPYC), summing to 35 s.", "Together these used 22 vCPU-minutes."]}}